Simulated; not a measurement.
{"material": "amorphous Ga₀.₉Si₀.₁O₁.₁₃N₀.₂₈ on GaN", "family": "amorphous insulators on GaN and silicon carbide", "design": {"channel": "GaN", "host": "Ga", "guest": "Si", "share": 0.1, "nitrogen": 0.2}, "what": "one cell of amorphous Ga₀.₉Si₀.₁O₁.₁₃N₀.₂₈", "formula": "Ga47N15O58Si5", "method": "Quenched from the melt with the learned potential PET-MAD, which also gave the vibrations, and relaxed with its cell in r²SCAN (our DFT code). The gap with vibrations is from one snapshot, so its difference from the gap at rest is noisy. A gap is at Γ. It passes over one filled level for every 20 anions, and up to as many empty ones that are spread over fewer than ten atoms. The optical permittivity is from r²SCAN in VASP.", "check_against_measurements": {"summary": "Barriers for holes were compared with 18 photoemission values from three groups, mostly of simple oxides on GaN. A change of insulator within one group's values was 0.63 eV off, against 1.03 eV for predicting no change, but among the metal oxides alone it was hardly better than predicting no change. Barriers for electrons failed the same check (1.6 eV off, no better than no change), and oxynitrides, the interface's own dipole and the other properties are unchecked.", "properties": {"barrier for holes": {"bar": "missed, with an error in a change of 0.63 eV, where 0.5 was allowed and predicting no change gives 1.03", "least_change_taken_as_resolved": "0.65 eV"}}, "failed": {"barrier for electrons": "an error in a change of 1.63 eV, against a bar of 0.50 and 1.60 for predicting no change"}}, "caveats": ["By our own rule, a cell is partly crystallised if its cations' strongest Bragg peak is over half a perfect crystal's. Glassy ones have 0.15 to 0.4 of it, and some lie between.", "The hybrid's gaps of these glasses can miss those of real films by about 2 eV either way. Silica's is 9.9 eV against a measured 8.9 (Afanas'ev and Stesmans, 2000), and MgO's barriers on GaN are 2.3 eV for holes and 0.1 for electrons, against a measured 1.2 and 2.8 (Supardan and colleagues, 2019)."], "caution": "Some of these results are doubtful; see the notes after them.", "quench_ps": 15.0, "partly_crystallised": false, "density_g_cm3": 4.679, "optical_permittivity_zz": 3.592, "gap_ev": {"r2scan": 2.126, "hse06": 3.139, "dielectric_dependent_pbe0": 4.136, "dielectric_dependent_pbe0_with_vibrations": 4.028}, "cations": {"Ga": {"anions_around": 4.17, "median_bond_angstrom": 1.889}, "Si": {"anions_around": 4.0, "median_bond_angstrom": 1.646}}, "largest_force_left_ev_angstrom": 0.041, "structure_from_learned_potential": {"lattice_angstrom": [[11.717, 0.0, 0.0], [0.0, 11.717, 0.0], [0.0, 0.0, 11.717]], "sites_fractional": [["Si", 0.6339, 0.4353, 0.8429], ["O", 0.0143, 0.0442, 0.2662], ["N", 0.7259, 0.4784, 0.3681], ["O", 0.0429, 0.7762, 0.565], ["O", 0.0106, 0.4879, 0.2338], ["O", 0.2561, 0.532, 0.2561], ["O", 0.5186, 0.1744, 0.6619], ["Ga", 0.8088, 0.6018, 0.3066], ["N", 0.3488, 0.6964, 0.0695], ["Si", 0.6329, 0.3207, 0.0686], ["O", 0.4256, 0.6847, 0.3416], ["N", 0.3324, 0.1524, 0.0466], ["N", 0.9793, 0.6361, 0.7606], ["N", 0.1042, 0.258, 0.1455], ["Ga", 0.1735, 0.7714, 0.4575], ["O", 0.2917, 0.0114, 0.3332], ["Ga", 0.3699, 0.1939, 0.6266], ["Ga", 0.8903, 0.0198, 0.3603], ["Si", 0.9712, 0.5614, 0.1248], ["Ga", 0.5638, 0.0313, 0.7308], ["O", 0.6997, 0.2021, 0.0591], ["Ga", 0.9141, 0.7834, 0.7772], ["Ga", 0.8236, 0.9768, 0.6201], ["Ga", 0.7547, 0.8396, 0.9326], ["Ga", 0.8132, 0.3435, 0.4342], ["Ga", 0.0521, 0.1943, 0.2763], ["Ga", 0.2492, 0.2851, 0.4123], ["O", 0.9399, 0.859, 0.1365], ["O", 0.8075, 0.9859, 0.9438], ["Ga", 0.6599, 0.2281, 0.6074], ["Ga", 0.4926, 0.5365, 0.6402], ["Ga", 0.7102, 0.1138, 0.9315], ["O", 0.5259, 0.5015, 0.784], ["O", 0.6945, 0.3369, 0.7609], ["Ga", 0.1354, 0.3002, 0.7362], ["Ga", 0.0363, 0.7967, 0.0244], ["Ga", 0.639, 0.1288, 0.3336], ["O", 0.271, 0.2291, 0.7315], ["O", 0.1212, 0.7867, 0.88], ["O", 0.2113, 0.6771, 0.702], ["Ga", 0.9989, 0.1928, 0.52], ["O", 0.3766, 0.2914, 0.5026], ["Ga", 0.9139, 0.7724, 0.4729], ["N", 0.7373, 0.0103, 0.3224], ["Ga", 0.3399, 0.9143, 0.634], ["O", 0.1175, 0.2957, 0.8943], ["Ga", 0.8071, 0.7855, 0.167], ["N", 0.6467, 0.2498, 0.4335], ["O", 0.4772, 0.4585, 0.3517], ["N", 0.1449, 0.1663, 0.4374], ["Ga", 0.0623, 0.8895, 0.2428], ["Ga", 0.9442, 0.0468, 0.8664], ["O", 0.7028, 0.0685, 0.6562], ["Ga", 0.9493, 0.5139, 0.6412], ["Ga", 0.856, 0.2841, 0.7396], ["O", 0.5775, 0.3628, 0.9496], ["O", 0.9645, 0.488, 0.0031], ["O", 0.533, 0.3157, 0.1683], ["O", 0.4981, 0.1065, 0.2659], ["Ga", 0.1126, 0.4339, 0.957], ["O", 0.1228, 0.4415, 0.6564], ["O", 0.0102, 0.2239, 0.673], ["Ga", 0.436, 0.964, 0.2997], ["Ga", 0.4266, 0.0658, 0.957], ["O", 0.8416, 0.1693, 0.8451], ["O", 0.5833, 0.4225, 0.5689], ["O", 0.9338, 0.638, 0.3949], ["O", 0.7055, 0.4251, 0.1279], ["Ga", 0.0712, 0.9212, 0.6321], ["Ga", 0.1635, 0.1745, 0.0175], ["Si", 0.1237, 0.6627, 0.8069], ["O", 0.7468, 0.7949, 0.777], ["O", 0.3619, 0.5325, 0.5485], ["O", 0.1632, 0.56, 0.8843], ["O", 0.5789, 0.6, 0.1637], ["Ga", 0.6799, 0.5395, 0.5113], ["O", 0.3244, 0.7988, 0.526], ["O", 0.8108, 0.2746, 0.5846], ["Ga", 0.4704, 0.7567, 0.4761], ["O", 0.1462, 0.944, 0.4941], ["Ga", 0.6925, 0.8766, 0.3962], ["N", 0.7255, 0.5367, 0.9039], ["O", 0.1703, 0.6039, 0.4622], ["Ga", 0.1886, 0.3825, 0.2083], ["O", 0.1539, 0.8838, 0.0966], ["O", 0.9201, 0.4223, 0.7695], ["O", 0.1415, 0.3878, 0.3731], ["Ga", 0.4602, 0.7067, 0.1825], ["O", 0.9019, 0.7666, 0.9357], ["Ga", 0.3455, 0.5528, 0.3792], ["O", 0.3265, 0.0572, 0.55], ["N", 0.9432, 0.9386, 0.7308], ["Ga", 0.5976, 0.4635, 0.2475], ["N", 0.5679, 0.0514, 0.8884], ["O", 0.7299, 0.7498, 0.3046], ["Ga", 0.235, 0.6032, 0.1142], ["O", 0.4863, 0.9095, 0.6754], ["O", 0.9239, 0.2368, 0.3792], ["N", 0.7753, 0.8393, 0.5379], ["O", 0.531, 0.8891, 0.4092], ["N", 0.0896, 0.0567, 0.9269], ["O", 0.0745, 0.6548, 0.0983], ["O", 0.791, 0.5928, 0.6129], ["O", 0.2177, 0.4525, 0.0682], ["Ga", 0.7017, 0.732, 0.6395], ["Ga", 0.2171, 0.5539, 0.6078], ["O", 0.2073, 0.9331, 0.7167], ["Ga", 0.88, 0.5408, 0.8695], ["Ga", 0.4067, 0.2124, 0.1735], ["O", 0.1624, 0.7907, 0.3073], ["Ga", 0.0464, 0.515, 0.3921], ["O", 0.6909, 0.7732, 0.0554], ["N", 0.8407, 0.6215, 0.1485], ["N", 0.5726, 0.6639, 0.5656], ["Ga", 0.7031, 0.587, 0.0562], ["O", 0.9446, 0.4411, 0.4992], ["O", 0.9258, 0.0484, 0.5177], ["Si", 0.2268, 0.0458, 0.4483], ["Ga", 0.1877, 0.9454, 0.875], ["Ga", 0.5157, 0.3419, 0.4469], ["O", 0.4384, 0.8735, 0.1739], ["O", 0.9361, 0.8682, 0.3551], ["Ga", 0.3072, 0.8488, 0.0749], ["O", 0.3332, 0.932, 0.936], ["O", 0.3165, 0.2933, 0.2707]]}, "structure_after_r2scan": {"lattice_angstrom": [[11.406, 0.214, -0.044], [0.214, 11.965, -0.058], [-0.044, -0.058, 11.849]], "sites_fractional": [["Si", 0.6267, 0.4478, 0.8521], ["O", 0.0125, 0.0417, 0.2661], ["N", 0.728, 0.4825, 0.3699], ["O", 0.0513, 0.7727, 0.5631], ["O", 0.0134, 0.4882, 0.23], ["O", 0.2527, 0.5296, 0.2558], ["O", 0.5252, 0.1716, 0.6531], ["Ga", 0.8045, 0.6055, 0.3059], ["N", 0.3507, 0.689, 0.0729], ["Si", 0.6274, 0.3241, 0.0683], ["O", 0.4246, 0.6788, 0.3449], ["N", 0.331, 0.153, 0.0404], ["N", 0.9808, 0.6363, 0.7671], ["N", 0.0981, 0.2552, 0.146], ["Ga", 0.1785, 0.7704, 0.4557], ["O", 0.2889, 0.0075, 0.3363], ["Ga", 0.3707, 0.1939, 0.6225], ["Ga", 0.8903, 0.0181, 0.3628], ["Si", 0.9724, 0.5628, 0.1231], ["Ga", 0.5671, 0.0322, 0.7268], ["O", 0.698, 0.2087, 0.0454], ["Ga", 0.9144, 0.7841, 0.7829], ["Ga", 0.8333, 0.9683, 0.6154], ["Ga", 0.7485, 0.8521, 0.9341], ["Ga", 0.8187, 0.3514, 0.4379], ["Ga", 0.0497, 0.1886, 0.2739], ["Ga", 0.2485, 0.2797, 0.408], ["O", 0.9369, 0.8515, 0.1445], ["O", 0.8097, 0.9923, 0.9361], ["Ga", 0.6663, 0.1952, 0.5751], ["Ga", 0.495, 0.5443, 0.6428], ["Ga", 0.7099, 0.1203, 0.9212], ["O", 0.5179, 0.5133, 0.7872], ["O", 0.6925, 0.35, 0.7802], ["Ga", 0.1321, 0.3031, 0.7351], ["Ga", 0.0352, 0.7946, 0.0284], ["Ga", 0.6324, 0.13, 0.3224], ["O", 0.2715, 0.2292, 0.7287], ["O", 0.1248, 0.7833, 0.8836], ["O", 0.2151, 0.6718, 0.7064], ["Ga", 0.9991, 0.1905, 0.5202], ["O", 0.3741, 0.2922, 0.5037], ["Ga", 0.918, 0.7697, 0.4712], ["N", 0.7334, 0.0101, 0.3266], ["Ga", 0.3472, 0.9142, 0.6325], ["O", 0.1157, 0.2989, 0.892], ["Ga", 0.7977, 0.7855, 0.1637], ["N", 0.6402, 0.2475, 0.4233], ["O", 0.4725, 0.4539, 0.3513], ["N", 0.1445, 0.1648, 0.4353], ["Ga", 0.0631, 0.8871, 0.2444], ["Ga", 0.9447, 0.048, 0.858], ["O", 0.7067, 0.0584, 0.6467], ["Ga", 0.9523, 0.5151, 0.6453], ["Ga", 0.8423, 0.294, 0.7391], ["O", 0.5667, 0.385, 0.9606], ["O", 0.9663, 0.4922, 0.0015], ["O", 0.5317, 0.3089, 0.1692], ["O", 0.4933, 0.0978, 0.2535], ["Ga", 0.1188, 0.4353, 0.9531], ["O", 0.1228, 0.4463, 0.6585], ["O", 0.0078, 0.2315, 0.6686], ["Ga", 0.4349, 0.9607, 0.2957], ["Ga", 0.4258, 0.0603, 0.9551], ["O", 0.8379, 0.1692, 0.8304], ["O", 0.5876, 0.4324, 0.5682], ["O", 0.9352, 0.6386, 0.3909], ["O", 0.706, 0.4188, 0.1342], ["Ga", 0.0815, 0.9099, 0.637], ["Ga", 0.159, 0.1757, 0.0149], ["Si", 0.1287, 0.66, 0.812], ["O", 0.7443, 0.8002, 0.7782], ["O", 0.3648, 0.5315, 0.5495], ["O", 0.1733, 0.559, 0.8885], ["O", 0.5834, 0.597, 0.1733], ["Ga", 0.6835, 0.5442, 0.5137], ["O", 0.3261, 0.7977, 0.5297], ["O", 0.7991, 0.2801, 0.5841], ["Ga", 0.4726, 0.7548, 0.4723], ["O", 0.146, 0.9465, 0.4998], ["Ga", 0.6923, 0.8789, 0.3974], ["N", 0.7217, 0.5444, 0.9108], ["O", 0.174, 0.6026, 0.4606], ["Ga", 0.1788, 0.3816, 0.2086], ["O", 0.1523, 0.8814, 0.0972], ["O", 0.9178, 0.4251, 0.7686], ["O", 0.141, 0.388, 0.3736], ["Ga", 0.4595, 0.7026, 0.1892], ["O", 0.8999, 0.7749, 0.9387], ["Ga", 0.3392, 0.553, 0.3812], ["O", 0.3287, 0.0554, 0.5522], ["N", 0.9489, 0.9326, 0.7299], ["Ga", 0.5989, 0.4608, 0.2552], ["N", 0.5682, 0.0523, 0.8819], ["O", 0.7287, 0.7534, 0.3052], ["Ga", 0.2397, 0.5945, 0.1142], ["O", 0.4976, 0.9089, 0.6729], ["O", 0.9229, 0.2393, 0.3808], ["N", 0.7776, 0.8373, 0.5367], ["O", 0.5275, 0.8861, 0.4084], ["N", 0.0917, 0.0583, 0.9227], ["O", 0.0749, 0.6532, 0.0983], ["O", 0.7959, 0.5977, 0.6146], ["O", 0.2184, 0.446, 0.0708], ["Ga", 0.702, 0.7383, 0.6402], ["Ga", 0.2175, 0.5543, 0.6083], ["O", 0.2169, 0.9261, 0.7225], ["Ga", 0.8782, 0.5427, 0.869], ["Ga", 0.4031, 0.2106, 0.1678], ["O", 0.1718, 0.7918, 0.308], ["Ga", 0.0463, 0.5148, 0.3918], ["O", 0.6808, 0.7997, 0.0576], ["N", 0.8365, 0.6224, 0.1492], ["N", 0.5741, 0.6674, 0.5673], ["Ga", 0.7036, 0.5706, 0.0639], ["O", 0.9439, 0.4459, 0.5011], ["O", 0.9197, 0.0549, 0.5166], ["Si", 0.2259, 0.0435, 0.4514], ["Ga", 0.1897, 0.94, 0.8788], ["Ga", 0.5142, 0.3491, 0.4558], ["O", 0.4374, 0.8642, 0.1775], ["O", 0.9442, 0.8705, 0.3633], ["Ga", 0.3093, 0.8401, 0.0739], ["O", 0.3386, 0.9261, 0.9424], ["O", 0.313, 0.2886, 0.2681]]}, "notes_on_the_results": {"known_limit": "Against 12 measured cases on GaN and SiC, ten of this method's conduction edges were within about 0.8 eV, as often high as low. MgO's was about 3 eV too low, and that of an oxide of Al and Ti 1.5 eV too high. So a change in the barrier for electrons between insulators was no better than predicting none. "}, "run_times": ["r²SCAN and HSE06 on the channel's crystal in our DFT code (4 atoms): 11 s on 16 vCPUs (Intel Xeon).", "melt, quench and vibrations of the glass with PET-MAD, 6 runs (125 atoms): 1,609 to 3,774 s each on 4 vCPUs (AMD EPYC, Intel Xeon).", "r²SCAN relaxation of the glass in our DFT code, 6 runs (125 atoms): 182 to 498 s each on 16 vCPUs (AMD EPYC, Intel Xeon).", "levels of the glass in our DFT code, once with HSE06 and twice with dielectric-dependent PBE0, 6 runs (125 atoms): 555 to 906 s each on 16 vCPUs (AMD EPYC, Intel Xeon).", "melt and quench of the insulator on the channel with PET-MAD, 10 runs (316 atoms): 1,056 to 1,974 s each on 16 vCPUs (AMD EPYC, Intel Xeon).", "r²SCAN relaxation of the stack in our DFT code, 10 runs (406 atoms): 410 to 877 s each on 16 vCPUs (AMD EPYC, Intel Xeon)."]}